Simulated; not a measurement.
{"formula": "SrPdF6", "space_group": "R-3", "property": "dielectric response", "method": {"name": "r²SCAN perturbation theory, at 0 K", "program": "dft", "known_error": "In our tests against measurements, in r²SCAN, electronic permittivities under 5, in transition metals' compounds, were typically 10% off (4 crystals), and static ones under 20 were 4% off (85, mostly measured at room temperature)."}, "notes": ["The indices and the reflectance, at normal incidence, hold well below the gap and above the vibrations, and the polarisability is by Clausius and Mossotti's relation. A single permittivity is a mean over directions, and the single index and the reflectance follow from the mean electronic permittivity. The principal indices are listed lowest first, and the birefringence is their spread.", "Tensors have x along a and y in the plane of a and b, and a Born tensor is that of the atom at its site's listed position, with a row for each direction of the field.", "The listed frequencies are harmonic, at Γ and transverse, with each degenerate set given once. Stability away from Γ wasn't calculated.", "The remaining notes are on the crystal's structure and ground state.", "In our tests on compounds of Rh, Ir, Pd, Pt or Au with oxygen or a halogen, the gap in r²SCAN was typically 30 to 50% narrower than HSE06's, which may itself be too wide."], "caution": "The crystal's structure or ground state is in some doubt; see the notes after the results.", "structure": {"cell": {"a": 5.281, "c": 15.099}, "sites": [["Sr", "3a", 0, 0, 0], ["Pd", "3b", 0, 0, 0.5], ["F", "18f", 0.0352, 0.3088, 0.4254]], "relaxed_in": "r²SCAN", "starting_structure": "a calculated one, made by putting other elements into a structure from the Materials Project or the Crystallography Open Database and relaxing it with the learned potential PET-OMat"}, "values": {"static_permittivity": 5.44, "electronic_permittivity": 2.53, "ionic_permittivity": 2.91, "refractive_index": 1.59, "principal_refractive_indices": [1.582, 1.582, 1.605], "birefringence": 0.023, "reflectance_below_the_gap": 0.052, "electronic_polarisability_Å3_per_formula_unit": 9.79, "static_permittivity_tensor": [[5.18, 0, 0], [0, 5.18, 0], [0, 0, 5.97]], "electronic_permittivity_tensor": [[2.5, 0, 0], [0, 2.5, 0], [0, 0, 2.58]], "born_charges_e": [{"site": "Sr", "mean": 2.71, "tensor": [[2.59, 0.39, 0], [-0.39, 2.59, 0], [0, 0, 2.94]]}, {"site": "Pd", "mean": 2.89, "tensor": [[2.86, -0.12, 0], [0.12, 2.86, 0], [0, 0, 2.95]]}, {"site": "F", "mean": -0.93, "tensor": [[-0.84, 0.33, -0.45], [0.42, -0.98, 0.6], [-0.49, 0.49, -0.98]]}], "infrared_active_frequencies_cm-1": [125, 129, 221, 269, 281, 305, 578, 590], "permittivity_that_each_adds": [0.81, 1.28, 0.03, 0.11, 0.04, 0.14, 0.34, 0.18], "other_optical_frequencies_cm-1": [100, 159, 238, 247, 557, 582], "highest_polar_longitudinal_frequency_cm-1": 653}, "ground_state": {"method": "r²SCAN", "program": "dft", "energy_above_hull_meV_per_atom": 37, "magnetic_order": "none"}, "notes_on_the_results": {"notes": ["Of the 2.91 that the ions add to the mean permittivity, 1.28 comes from the vibration at 129 cm⁻¹ (kinetic energy 65% Sr, 22% F and 13% Pd), 0.81 from that at 125 cm⁻¹ (60% Sr and 31% F) and 0.34 from that at 578 cm⁻¹ (69% F and 31% Pd). The polar vibrations' mean frequency, weighted by what each adds and taken over inverse squares, is 148 cm⁻¹.", "The lowest optical vibration's kinetic energy is 100% F, and the highest one's 68% F and 32% Pd.", "The structure's symmetry forbids piezoelectricity.", "The remaining notes are on the crystal's structure and ground state.", "The crystal lies 37 meV per atom above another structure of this formula, one built by analogy with a form of BaIrF₆, in space group R-3 too but with its atoms arranged differently."]}, "run_times": {"this_property": ["r²SCAN DFPT Γ-point phonons, permittivity and Born charges with their ground state (8 atoms, 5×5×5 k-mesh, further k-points of its own for the field's response): 16 s on 16 vCPUs (AMD EPYC)."]}}